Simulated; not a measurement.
{"formula": "MgTe2O5", "space_group": "Pbcn", "property": "point defect", "of": {"defect": "interstitial H"}, "method": {"name": "HSE06 supercell at one k-point, with the atoms held where r²SCAN left them after a search in PBEsol, and corrected for its size", "program": "VASP 6.6.1, with our DFT code for the band gap and the permittivities, and pydefect 0.10.1 for the correction", "known_error": "Hydrogen's levels were 0.09 eV from measured ones on average in eight semiconductors, though in wide gaps it came out deep where a shallow state is also seen."}, "notes": ["Charges from +1 to −1 were calculated, in a supercell of 128 atoms whose images lie 12.9 Å apart. There, at one mean-value k-point, away from Γ, VASP relaxed eleven defect structures with PBEsol, and then, with r²SCAN, the best at each charge that the defect held. A relaxation stops, often at its first step in the second functional, once it is predicted to gain under 4 meV more in the first or 8 meV in the second, and that gain is counted. One that runs out of steps may have up to 50 meV left. The size correction (after Kumagai and Oba) uses a static permittivity of 8 to 21 by axis.", "Only its likeliest places were calculated, so a lower one may have been missed. Only the nearest neighbours are listed, so longer bonds may be left out.", "The remaining notes are on the crystal's structure and ground state.", "The gap in r²SCAN is typically 20 to 30% too narrow, by our tests."], "caution": "Some of these results are doubtful; see the notes after them.", "values": {"host_band_gap_eV": 3.37, "stable_charges": [1, -1], "transition_levels": [{"charges": "+1/-1", "above_valence_band_eV": 2.19, "below_conduction_band_eV": 1.18}]}, "structure": {"cell": {"a": 7.291, "b": 10.697, "c": 5.988}, "sites": [["Mg", "4c", 0, 0.0574, 0.25], ["Te", "8d", 0.1347, 0.3455, 0.009], ["O", "4c", 0, 0.4372, 0.25], ["O", "8d", 0.1485, 0.066, 0.5504], ["O", "8d", 0.1897, 0.2051, 0.1832]], "relaxed_in": "r²SCAN", "starting_structure": "a measured one from the Crystallography Open Database"}, "ground_state": {"method": "r²SCAN", "program": "our DFT code", "energy_above_hull_meV_per_atom": 10, "magnetic_order": "none"}, "notes_on_the_results": {"notes": ["VASP then ran HSE06 on three of the defect's structures and on the perfect cell, with the atoms held. Those are the states that were stable in r²SCAN or might become so, and the hybrid hasn't tested any other charge. The valence-band top is the perfect cell's highest level, moved by r²SCAN's step from its k-point to the true top, and the gap of 3.4 eV is HSE06's by our DFT code. These values leave out spin–orbit coupling, which narrows the ground state's gap by 0.05 eV.", "As the Fermi level rises through the gap, the defect's charge goes from +1 to −1. (+1/−1) lies 2.19 eV above the valence-band top and 1.18 eV below the conduction-band bottom. It takes more than one electron at once (negative U), and there the charge 0 lies 0.51 eV higher.", "Counting from the valence-band top, the study from r²SCAN's energies, in the same gap, has (+1/−1) at 2.04 eV.", "At a charge of +1, it has 1 O at 0.97 Å. At a charge of −1, it has 1 Te at 1.67 Å, and one O atom has moved 0.8 Å away from it.", "HSE06 often makes so wide a gap too narrow, by a few tenths of an eV or, in the widest, by over 2 eV, so levels may lie further from one edge or both than is given, and one just inside the true gap may be missed."]}, "run_times": {"this_property": ["Our DFT code, r²SCAN single point (32 atoms, 24 k-points): 17 s on 4 vCPUs (AMD EPYC).", "Our DFT code, HSE06 single point with band energies (32 atoms, 24 k-points, bands at 1 k-point): 3.0 min on 16 vCPUs (AMD EPYC).", "Our DFT code, r²SCAN single point with band energies (32 atoms, 54 k-points, bands at 4 k-points): 11 s on 16 vCPUs (AMD EPYC).", "Our DFT code, r²SCAN DFPT Γ-point phonons, permittivity and Born charges with their ground state (32 atoms, 36 k-points, further k-points of its own for the field's response): 3.0 min on 16 vCPUs (Intel Xeon).", "pydefect, finite-size charge corrections, 18 runs: 2 to 4 s each on 4 vCPUs, summing to 51 s.", "Its runs, timed or not, include those on the perfect crystal, and the semilocal search for the defect's structures."]}}